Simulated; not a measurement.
{"formula": "Sc6MnRh5", "space_group": "Immm", "property": "magnetic moments under pressure", "method": {"name": "r²SCAN, from cells of slightly less and more volume with the shape and atoms relaxed, at 0 K", "program": "dft", "known_error": "In our tests of r²SCAN on three strongly magnetic metals, the net moment's fall with pressure was within 12% of the measured one in two of them, but three times too small in YFe₂, and in 29 crystals whose d ln m/d ln V was 1 or more, another meta-GGA found no magnetic order in half, and typically differed by a factor of two in the rest."}, "notes": ["The remaining notes are on the crystal's structure and ground state.", "r²SCAN can give a metal moments that are too large, or that the real one lacks, and can choose the wrong order."], "caution": "The crystal's structure or ground state is in some doubt; see the notes after the results.", "structure": {"cell": {"a": 4.565, "b": 6.513, "c": 13.716}, "sites": [["Sc", "4g", 0, 0.2606, 0], ["Sc", "8l", 0, 0.2446, 0.3295], ["Mn", "2b", 0, 0.5, 0.5], ["Rh", "2c", 0.5, 0.5, 0], ["Rh", "4i", 0, 0, 0.1614], ["Rh", "4j", 0.5, 0, 0.3321]], "relaxed_in": "r²SCAN", "starting_structure": "a calculated one from the Alexandria database"}, "values": {"log_moment_slope_with_log_volume": 0.98, "hydrostatic_bulk_modulus_GPa": 132}, "ground_state": {"method": "r²SCAN", "program": "dft", "energy_above_hull_meV_per_atom": 31, "magnetic_order": "ferromagnetic", "kind_of_order_is_decided_in_this_method": false}, "notes_on_the_results": {"notes": ["With 2% less and more volume (steps of 0.02 in ln V), and the shape and atoms relaxed, in the same magnetic order, the pressure changes by +2.74 and −2.53 GPa, which is a bulk modulus of 132 GPa. Each 1% of volume changes a by 0.34%, b by 0.32% and c by 0.34%.", "The integral of the spin density's size, which is 0.49 μB per atom, changes by −1.94% when squeezed and by +1.98% when stretched, so d ln m/d ln V is 0.98. The net moment changes by −0.039 and +0.025 μB per formula unit.", "The remaining notes are on the crystal's structure and ground state.", "The magnetic order is undecided, since the lowest states are too close to rank with confidence."]}, "run_times": {"this_property": ["r²SCAN relaxation in a fixed cell, 8 runs (12 atoms, 480 k-points, spin-polarised): from 26 s to 77 s (both of those: 3 steps) on 16 vCPUs, summing to 7.2 min."]}}